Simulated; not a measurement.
{"molecule": "Fe(CO)4(PF3)", "what": "The cross section and rate for the ionisation of tetracarbonyl(trifluorophosphine)iron by electrons, with its polarisability, in the gas", "formula": "C4F3FeO4P", "ligands": {"CO": "carbonyl", "PF3": "trifluorophosphine"}, "about": "Each species is calculated as one molecule in vacuum, in its lowest form found. Molecules are chosen to fill series, and some have never been made.", "series": ["The ions of M(CO)4(PF3), in the gas", "The ions of Fe(CO)4L (L neutral), in the gas", "The ions of Fe(CO)ₙ(PF3), in the gas"], "method": {"structure": "The lowest form found of the neutral, a singlet, from starts that the learned potential OrbMol-v2 proposed. It was relaxed in ωB97X-D3(BJ), in PySCF.", "cross_section": "The binary-encounter-Bethe (BEB) model of Kim and Rudd (Phys. Rev. A 50, 3954), a formula with no fitted constant, on the binding and kinetic energies of Hartree–Fock orbitals from PySCF 2.15.1. Those are in def2-TZVP. The level with the largest share (80%) of the orbital that ωB97X-D3(BJ)'s ion lacks is moved to ωB97M-V's vertical ionisation energy, as is any that lies above that, and the others keep Hartree–Fock's energies, which are often too deep. The rates depend strongly on those levels, so they're rougher than the peak. It's the total over all the ions that a collision gives, but leaves out excitation followed by autoionisation. Orbitals of like energies are listed together. Atoms beyond Ne have that basis uncontracted, and SBKJC core potentials, after Huo and Kim (Chem. Phys. Lett. 319, 576). Ionisation from those cores is left out.", "on_G₀W₀'s_levels": "The same sum, on ωB97X-D3(BJ)'s orbitals in that basis, with their binding energies from PySCF's G₀W₀ (density-fitted, by analytic continuation), and with no level moved. Each estimates a band of the photoelectron spectrum, without spin–orbit coupling, though beyond about 20 eV a real band often breaks up into satellites. Levels that DFT puts deeper than 40 eV only keep DFT's energies, and are marked so. A level's make-up is Löwdin's, in the free atoms' orbitals.", "dipole_and_polarisability": "ωB97M-V without its VV10 term, in PySCF, with all electrons in x2c-TZVPPall and diffuse functions. The polarisability is the electronic part alone, from the dipole in small static fields."}, "checks_against_measurements": ["On 1 measured peak cross section of a transition metal's compound, BEB on Hartree–Fock's levels is off by 0.30 Å² (2.0%), but that is too few to judge. BEB on G₀W₀'s levels is off by 9.7%.", "The rates, and the cross sections away from the peak, aren't checked.", "On 23 measured first photoelectron bands of transition metals' compounds (mostly closed shells), G₀W₀ is off by a mean of 0.25 eV (2.6%) and at most 0.7 eV, which passes the limit of 5% that was set beforehand. Their deeper levels aren't checked.", "On 16 measured polarisabilities (of hydrides, halides, three metallocenes and OsO4), ωB97M-V is off by a mean of 0.31 Å³ (3.6%), which passes the limit of 6% that was set beforehand, as do its trends. It had no case like this one, so this counts as unchecked."], "doubts": ["Some of these results are doubtful; see the notes after them."], "vertical_ionisation_energy_eV": {"ωB97M-V": 8.34, "PBE0-D3(BJ)": 8.52, "r²SCAN-D4": 8.73, "B2GP-PLYP-D3(BJ)": 10.0}, "Hartree–Fock_orbitals_[binding_eV,kinetic_eV,electrons]": [[9.7, 106.1, 2, "moved to the ionisation energy"], [9.8, 107.6, 2], [13.1, 150.5, 4], [14.7, 67.8, 2], [16.8, 56.1, 2], [17.0, 62.3, 4], [17.5, 55.5, 4], [17.9, 57.5, 4], [18.4, 54.6, 6], [18.6, 55.5, 2], [18.6, 87.1, 4], [19.0, 82.3, 2], [19.9, 59.7, 2], [20.1, 81.0, 4], [21.4, 67.8, 2], [22.0, 72.9, 8], [22.6, 69.3, 2], [23.6, 55.9, 2], [25.5, 60.7, 2], [41.5, 77.6, 8], [44.9, 104.7, 4], [46.4, 92.6, 2], [74.6, 103.9, 6], [115.1, 56.5, 2], [310.1, 436.2, 8], [562.5, 794.4, 8], [717.0, 1013.4, 6]], "BEB_cross_section_Å²": {"10 eV": 0.148, "12 eV": 0.435, "15 eV": 0.922, "20 eV": 2.48, "30 eV": 7.68, "50 eV": 13.6, "70 eV": 16.1, "100 eV": 17.3, "200 eV": 15.8, "500 eV": 10.4, "1000 eV": 6.64}, "its_peak": {"eV": 111, "Å²": 17.3}, "BEB_rate_coefficient_for_Maxwellian_electrons_m³_per_s": {"kT = 2 eV": {"value": 2.2e-16, "with_the_methods'_highest_and_lowest_ionisation_energies": [1.2e-16, 2.2e-16]}, "kT = 3 eV": {"value": 1.6e-15, "with_the_methods'_highest_and_lowest_ionisation_energies": [1.1e-15, 1.6e-15]}, "kT = 5 eV": {"value": 1.1e-14, "with_the_methods'_highest_and_lowest_ionisation_energies": [9.7e-15, 1.1e-14]}, "kT = 10 eV": {"value": 7.6e-14, "with_the_methods'_highest_and_lowest_ionisation_energies": [7.1e-14, 7.6e-14]}}, "on_G₀W₀'s_levels": {"G₀W₀_levels_[binding_eV,kinetic_eV,electrons,make-up]": [[8.4, 111.7, 2, "49% Fe 3d"], [8.6, 115.8, 2, "56% Fe 3d"], [9.9, 142.4, 4, "75% Fe 3d"], [13.1, 78.9, 2, "32% F 2p, 25% Fe 3d"], [14.8, 60.3, 2, "37% O 2p, 27% C 2s"], [15.0, 67.9, 2, "35% O 2p, 24% C 2s"], [15.1, 74.8, 2, "27% Fe 3d, 24% O 2p"], [15.9, 57.9, 6, "64% O 2p, 27% C 2p"], [15.9, 92.8, 2, "99% F 2p"], [16.2, 84.0, 4, "79% F 2p"], [16.6, 57.2, 8, "50% O 2p, 30% C 2p"], [16.9, 61.4, 2, "40% O 2p, 27% F 2p"], [17.3, 63.8, 2, "46% O 2p"], [17.3, 69.4, 2, "58% F 2p, 21% O 2p"], [17.5, 79.7, 2, "91% F 2p"], [18.7, 63.8, 2, "57% F 2p"], [19.1, 71.3, 4, "51% O 2p"], [19.5, 75.7, 4, "77% F 2p"], [19.6, 68.3, 2, "44% O 2p, 20% C 2s"], [20.3, 54.0, 2, "29% C 2s"], [22.6, 59.5, 2, "51% F 2p, 24% P 3s"], [35.1, 78.7, 8, "57% O 2s"], [38.3, 105.4, 4, "88% F 2s"], [39.8, 90.0, 2, "75% F 2s"], [64.3, 103.5, 6, "98% Fe 3p", "DFT's"], [99.6, 56.1, 2, "94% Fe 3s", "DFT's"], [283.6, 435.4, 8, "99% C 1s", "DFT's"], [525.7, 793.7, 8, "100% O 1s", "DFT's"], [675.2, 1012.8, 6, "100% F 1s", "DFT's"]], "BEB_cross_section_Å²": {"10 eV": 0.24, "12 eV": 0.733, "15 eV": 1.49, "20 eV": 4.4, "30 eV": 10.8, "50 eV": 17.5, "70 eV": 20.1, "100 eV": 21.1, "200 eV": 18.9, "500 eV": 12.3, "1000 eV": 7.79}, "its_peak": {"eV": 104, "Å²": 21.1}, "BEB_rate_coefficient_for_Maxwellian_electrons_m³_per_s": {"kT = 2 eV": 3.7e-16, "kT = 3 eV": 2.7e-15, "kT = 5 eV": 1.8e-14, "kT = 10 eV": 1.1e-13}, "agreement": "Its first level, at 8.40 eV, is 1% above ωB97M-V's vertical ionisation energy. Its peak is 22% above that on Hartree–Fock's levels, and its rate at kT = 3 eV is 66% above theirs."}, "in_ωB97M-V": {"dipole_moment_D": 0.41, "mean_polarisability_Å³": 16.4}, "atoms_in_ωB97X-D3(BJ)_Å": "Fe 0.000 0.000 0.000; C 0.675 -1.176 -1.193; O 1.103 -1.919 -1.947; C 0.712 0.237 1.639; O 1.163 0.386 2.677; C 1.097 1.278 -0.665; O 1.791 2.078 -1.082; C -1.076 -1.303 0.650; O -1.751 -2.123 1.060; F -2.966 1.007 0.365; P -1.660 1.149 -0.489; F -1.544 2.710 -0.471; F -2.336 1.023 -1.898", "notes_on_the_results": {"doubts": ["The double hybrid lies 1.27 eV outside the other functionals' range for the vertical ionisation energy. Either side may be wrong, as where one determinant describes a species badly."]}, "run_times": ["ωB97X-D3(BJ) relaxations of a neutral species, with its vibrations, and its single points in four functionals and with spin–orbit coupling, and its ions at that structure, its Hartree–Fock orbitals and its dipole in small fields, in PySCF (13 atoms): 993 s on 16 vCPUs (AMD EPYC).", "ωB97X-D3(BJ) single points of a neutral and its cation, with the neutral's Hartree–Fock orbitals and G0W0 levels, in PySCF (13 atoms): 303 s on 16 vCPUs (AMD EPYC)."]}